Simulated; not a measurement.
{"formula": "Ti6CuP2", "space_group": "P-62m", "property": "optical response and colour of a metal", "method": {"name": "r²SCAN", "program": "dft", "known_error": "In our tests on 21 metals, its reflectance near 633 nm missed the measured one by 4 percentage points in the median, but by 19 to 28 in copper, TiN and AuAl₂, and in an earlier test by 38 in VN."}, "notes": ["The spectrum is that of independent particles, without local fields or spin–orbit coupling. The free electrons' damping isn't calculated, but taken as 0.1 eV. The transitions between bands are smeared by 0.1 eV, and their lifetimes, which would smooth peaks and dips, are left out.", "A reflectance is a flat surface's at normal incidence, and the colour is that of its mirror reflection in daylight. They and ε are means over polarisations. The film is free-standing and has that mean ε, and the sunlight is AM1.5G. The sphere is far smaller than the wavelength, and a value for a range is a mean over photon energy.", "The lowest plasmon is taken as the first energy at which ε₁ rises through zero with an ε₂ under 2, or under 5 if that zero is sharp. The strongest peak of energy loss can lie far higher. Over 8 eV ε₁ often grazes zero, so the plasmon can be many eV wide, and another zero could have counted. Its energy hasn't been tested against measurement."], "values": {"unscreened_plasma_energy_of_free_electrons_eV": 3.01, "least_unscreened_plasma_energy_over_polarisations_eV": 1.95, "polarisation_of_plasmon_and_onset": "along c", "lowest_plasmon_eV": 18.22, "interband_onset_eV": null, "reflectance_percent": {"450 nm": 51, "550 nm": 53, "633 nm": 56, "650 nm": 56}, "permittivity_at_633_nm": {"ε1": 0.83, "ε2": 23}, "interband_ε2": {"0.5 eV": 38, "0.75 eV": 31, "1 eV": 36, "1.25 eV": 35, "1.5 eV": 29, "2 eV": 23, "3 eV": 14, "5 eV": 7.3}, "colour_CIELAB": {"L*": 78, "a*": 2, "b*": 2, "C*": 3}, "sunlight_absorbed_by_an_opaque_piece_percent": 43, "daylight_through_a_10_nm_film_percent": 22, "width_of_hyperbolic_range_eV": 0.0, "absorption_of_a_small_sphere_in_water_um2_per_um3": {"400 to 700 nm": 14, "700 to 1350 nm": 4.3}, "mean_interband_ε2_from_800_to_2500_nm": 34}, "structure": {"cell": {"a": 6.768, "c": 3.393}, "sites": [["Ti", "3f", 0.4142, 0, 0], ["Ti", "3g", 0.7414, 0, 0.5], ["Cu", "1a", 0, 0, 0], ["P", "2d", "1/3", "2/3", 0.5]], "relaxed_in": "r²SCAN", "starting_structure": "a calculated one from the Alexandria database"}, "ground_state": {"method": "r²SCAN", "program": "dft", "energy_above_hull_meV_per_atom": 66, "magnetic_order": "none"}, "notes_on_the_results": {"notes": ["The free electrons' plasma energy is 3.01 eV (1.9 across c and 4.4 along c). The plasmon is given for light polarised along c, where the crystal conducts best. That polarisation's ε₁ first rises through zero at 0.85 eV, but with an ε₂ of 29 that is too damped to count as a plasmon. The lowest zero that is sharp, or has little loss, is the plasmon at 18.22 eV.", "Up to 8 eV, the mean ε₂ of the transitions between bands has a local peak of 13 at 4.4 eV. For light polarised along c, the ε₂ of the transitions between bands is already over 1 at 0.3 eV, the lowest energy that is looked at, so no onset is given. A clear window, in which it stays under 1 just above the plasmon, is looked for only where the plasmon lies under 5 eV.", "At 633 nm, by axis, ε is 2.9 + 25i across c and −3.2 + 19i along c.", "Between 0.5 and 5 eV, a small sphere of it in water absorbs with its most prominent peak at 4.03 eV, where its cross-section for each volume is 43 μm² per μm³ and ε is −1.2 + 9.1i for the polarisation that absorbs most. By 5 eV that cross-section has risen further, to 70. The sphere's plasmon needs ε₁ near −3.5 and a small ε₂.", "From 1.34 eV to 2.15 eV, ε₁ is negative for one polarisation and positive for another, and that is the widest of several such stretches. But to count as hyperbolic it has to be larger in size than ε₂ in both, and no such range is 0.05 eV wide. Within that stretch it comes nearest at 1.52 eV, where ε is 7.0 + 29i across c and −5.5 + 27i along c."]}, "run_times": {"this_property": ["r²SCAN single point with independent-particle optics (9 atoms, 637 k-points, 124 bands, k·p interpolation between the k-points): 89 s on 4 vCPUs (Intel Xeon)."]}}